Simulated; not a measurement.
{"formula": "Zr3Rh", "space_group": "I-42m", "property": "plasma frequency and Fermi velocity", "method": {"name": "r²SCAN", "program": "The DFT code and BoltzTraP2 26.3.1", "known_error": "In our tests on 28 metals, its plasma frequencies missed the measured ones by 13% in the median and were mostly too high, most of all in the magnets Fe and FeSn, at 1.7 and 2.6 times the measured."}, "notes": ["BoltzTraP2 interpolated the bands from 430 irreducible k-points. The sums over the Fermi surface are at 300 K, without spin–orbit coupling. The plasma frequency is Drude's, unscreened. All electrons are taken to have one mean free path λ, which isn't calculated. Correlations that make electrons heavier are left out.", "These are the figures of the magnetic order that is given, and can change much with that order."], "caution": "The crystal's structure or ground state is in some doubt; see the notes after the results.", "values": {"plasma_frequency_eV": 1.88, "rms_fermi_velocity_1e5_m_per_s": 1.59, "resistivity_times_mean_free_path_1e-16_ohm_m2": 24.1, "lowest_plasma_frequency_eV": 1.78, "highest_plasma_frequency_eV": 2.06, "resistivity_times_mean_free_path_along_best_axis_1e-16_ohm_m2": 19.7, "resistivity_times_mean_free_path_along_worst_axis_1e-16_ohm_m2": 27.2, "spin_polarisation_of_current_percent": 0}, "structure": {"cell": {"a": 10.721, "c": 5.749}, "sites": [["Zr", "8f", 0.3548, 0, 0], ["Zr", "8i", 0.0959, 0.0959, 0.2366], ["Zr", "8i", 0.2045, 0.2045, 0.7471], ["Rh", "8g", 0.2938, 0, 0.5]], "relaxed_in": "r²SCAN", "starting_structure": "a calculated one from the Materials Project"}, "ground_state": {"method": "r²SCAN", "program": "dft", "energy_above_hull_meV_per_atom": 1, "magnetic_order": "ferromagnetic", "kind_of_order_is_decided_in_this_method": false}, "notes_on_the_results": {"notes": ["The plasma frequency is 1.78 eV in the ab plane and 2.06 along c, with a root mean square of 1.88.", "The resistivity times λ is 27.2 × 10⁻¹⁶ Ω m² in the ab plane and 19.7 along c, with a harmonic mean of 24.1.", "The mean plasma frequency is 1.33 eV for the majority spin and 1.32 eV for the minority spin, which add in squares. In these sums the two spins have 0.58 and 0.51 states per eV and atom, with root-mean-square velocities of 1.55 and 1.64 × 10⁵ m/s. With one relaxation time, the current's spin polarisation is 0%.", "The remaining notes are on the crystal's structure and ground state.", "Learned potentials relaxed some other structures of this formula and put them higher, and DFT didn't calculate them, so one may still be lower.", "The magnetic order is undecided, since the lowest states are too close to rank with confidence. DFT often gives a metal weak moments that the real one lacks, so this one's may not be real."]}, "run_times": {"this_property": ["r²SCAN single point with band energies, 7 runs (16 atoms, 320 k-points, spin-polarised): from 56 s (bands at 78 k-points) to 5.0 min (bands at 430 k-points) on 16 vCPUs, summing to 19 min.", "BoltzTraP2, band interpolation and Boltzmann transport, 4 runs (16 atoms, 24 bands): from 5 s (78 irreducible k-points) to 6 s (430 irreducible k-points) on 4 vCPUs (AMD EPYC), summing to 22 s.", "Together these used 5.0 vCPU-hours."]}}